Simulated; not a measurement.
{"formula": "C2H5O2N", "space_group": "P2_1", "property": "orbital make-up of the electronic states", "method": {"name": "r²SCAN+rVV10, with Löwdin's projections of the states", "program": "our DFT code", "known_error": "In our tests on 61 crystals, our DFT code and VASP agreed within 0.05 eV on a centre and 1 point on a share nine times in ten, but another choice of orbitals often changes a share by 10 to 60% of itself, and typically moves a centre by 0.1 eV, or by 0.3 for an early metal's d and 0.7 for a metal's p."}, "notes": ["Our DFT code projects the states on free atoms' orbitals, made orthogonal by Löwdin's method, and our own script averages over energy, so counts and shares are approximate.", "A shell's centre is the mean energy of the middle 80% of its filled states, over all its element's atoms, and its marks are the means around their 10% and 90% points. Its count includes its share of the bonds, so a formally empty shell has one too.", "What a shell has below the lowest energy that is counted, as in the 2s bands of N, O and F, is left out, so its count can be short.", "Energies are from the valence-band top, and states are counted down to −12 eV. A shell may have gaps between its marks, so its centre is a mean and needn't be a level. Weight in a distant band can pull a mark far out, and the centre too.", "The shares of the highest filled and the lowest empty state are means over any states that are degenerate with them. Those within 0.3 eV can differ, since a flatter band nearby can outweigh that state.", "The rest of the states lies in shells that aren't named, such as most elements' outer s, or in no orbital, as between the atoms.", "The remaining notes are on the crystal's structure and ground state.", "In a crystal of molecules, the gap in r²SCAN+rVV10 was typically 35 to 45% narrower than by G₀W₀ in our tests."], "structure": {"cell": {"a": 5.021, "b": 6.016, "c": 5.384, "beta": 113.94}, "sites": [["C", "2a", 0.1182, 0, 0.2678], ["C", "2a", 0.1442, 0.9826, 0.5589], ["H", "2a", 0.0888, 0.4328, 0.8752], ["H", "2a", 0.128, 0.1765, 0.2236], ["H", "2a", 0.3481, 0.7168, 0.2591], ["H", "2a", 0.3559, 0.912, 0.0372], ["H", "2a", 0.4388, 0.44, 0.6267], ["O", "2a", 0.0824, 0.5155, 0.4015], ["O", "2a", 0.3937, 0.9457, 0.7419], ["N", "2a", 0.3594, 0.8849, 0.232]], "relaxed_in": "r²SCAN+rVV10", "starting_structure": "a measured one from the Crystallography Open Database"}, "values": {"filled_shells": {"C 2p": {"electrons_per_atom": 2.3, "centre_eV": -5.14, "lower_mark_eV": -8.0, "upper_mark_eV": -2.1}, "H 1s": {"electrons_per_atom": 0.5, "centre_eV": -5.86, "lower_mark_eV": -8.3, "upper_mark_eV": -3.0}, "O 2p": {"electrons_per_atom": 4.7, "centre_eV": -2.38, "lower_mark_eV": -6.4, "upper_mark_eV": -0.2}, "N 2p": {"electrons_per_atom": 3.8, "centre_eV": -6.71, "lower_mark_eV": -8.4, "upper_mark_eV": -3.4}}, "shares_within_0.3_eV_of_the_valence_band_top_percent": {"O 2p": 86, "C 2p": 6, "N 2p": 5, "H 1s": 1, "the rest": 3}, "shares_within_0.3_eV_of_the_conduction_band_bottom_percent": {"C 2p": 47, "O 2p": 30, "H 1s": 12, "N 2p": 1, "the rest": 10}, "shares_of_the_highest_filled_state_percent": {"O 2p": 85, "C 2p": 7, "N 2p": 5, "H 1s": 1, "the rest": 2}, "shares_of_the_lowest_empty_state_percent": {"C 2p": 43, "O 2p": 28, "H 1s": 15, "N 2p": 1, "the rest": 13}}, "ground_state": {"method": "r²SCAN+rVV10", "program": "our DFT code", "energy_above_hull_meV_per_atom": 91, "magnetic_order": "none"}, "notes_on_the_results": {"notes": ["The remaining notes are on the crystal's structure and ground state.", "Its volume ends 6% smaller than in the measured structure from which it began. The calculation leaves out thermal and zero-point expansion."]}, "run_times": {"this_property": ["Our DFT code, r²SCAN+rVV10 single point with density of states (20 atoms, 120 k-points, 1,188-point k-mesh for the density of states): 30 s on 16 vCPUs (AMD EPYC)."]}}